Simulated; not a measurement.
{"formula": "KNaReCl6", "space_group": "P-31c", "property": "Bader charges", "method": {"name": "r²SCAN+rVV10, with Bader's analysis of the density", "program": "our DFT code", "known_error": "In our tests on over 100 crystals, our DFT code's and VASP's mean charges of an element differed by 0.01 e in the median, and by about 0.3 e at most, in perchlorates, where our DFT code's match a calculation with all the electrons."}, "notes": ["A Bader charge is not an oxidation state: in a salt it's usually smaller, and in an alloy it also counts how the atoms share the space.", "Our own script averages the atoms' charges, and gives any maximum of the density on a bond between two like atoms of a non-metal or metalloid to those atoms.", "The values leave out spin–orbit coupling.", "The remaining notes are on the crystal's structure and ground state.", "Without a U, the gap in r²SCAN+rVV10 of a compound with moments on an open d shell can be several times too narrow.", "With spin–orbit coupling a gap in r²SCAN+rVV10 is usually too narrow, so it needn't be nearer the real one than the gap without.", "The magnetic orders were compared without spin–orbit coupling, which is strong on Re, and can change which is lowest.", "r²SCAN+rVV10 can choose the wrong magnetic order, or give one to a crystal that really has none."], "caution": "The crystal's structure or ground state is in some doubt; see the notes after the results.", "values": {"mean_charges_e": {"K": 0.87, "Na": 0.88, "Re": 1.85, "Cl": -0.6}, "mean_basin_volumes_Å3": {"K": 21.5, "Na": 9.2, "Re": 13.4, "Cl": 33.5}}, "structure": {"cell": {"a": 6.79, "c": 12.566}, "sites": [["K", "2b", 0, 0, 0], ["Na", "2c", "1/3", "2/3", 0.25], ["Re", "2d", "2/3", "1/3", 0.25], ["Cl", "12i", 0.0438, 0.3897, 0.6405]], "relaxed_in": "r²SCAN+rVV10", "starting_structure": "a calculated one from the Alexandria database"}, "ground_state": {"method": "r²SCAN+rVV10", "program": "our DFT code", "energy_above_hull_meV_per_atom": 45, "magnetic_order": "antiferromagnetic"}, "notes_on_the_results": {"notes": ["The basins leave out 2% of the cell, where the density is under 0.001 electrons per bohr³.", "The remaining notes are on the crystal's structure and ground state.", "The ground state's band edges weren't searched for again with spin–orbit coupling, so its gap with that may be too wide."]}, "run_times": {"this_property": ["Our DFT code, r²SCAN+rVV10 single point with Bader charges (36 atoms, 54 k-points, spin-polarised): 36 s on 16 vCPUs (AMD EPYC)."]}}